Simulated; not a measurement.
{"formula": "KBeInF4", "space_group": "P2_1/m", "property": "refractive index and optical absorption", "method": {"name": "r²SCAN+rVV10 by independent particles, moved to HSE06's gap, without excitons, local fields, phonons or spin–orbit coupling", "program": "dft", "known_error": "In our tests on 54 crystals with direct gaps over 1.2 eV, it missed the refractive index measured below the gap by 3% on average, while Abbe numbers were about a quarter too high, and absorption near the edge was often only half the measured."}, "notes": ["The onsets share the error of HSE06's gap. In our tests on 31 oxides and halides of Zn, Cd, Ga, In, Ge, Sn or Sb, HSE06's gap was nearly always narrower than the measured one, by 0.55 eV on average.", "The remaining notes are on the crystal's structure and ground state.", "The gap of a halide in r²SCAN+rVV10 is typically 25 to 35% too narrow, by our tests."], "caution": "The crystal's structure or ground state is in some doubt; see the notes after the results.", "values": {"refractive_index_at_long_wavelengths": 1.98, "electronic_permittivity": 4.11, "refractive_index_at_589_nm": 2.16, "refractive_index_at_589_nm_by_polarisation": {"along c": 1.68, "perpendicular to the bc plane": 1.79, "along b": 3.01}, "birefringence_at_long_wavelengths": 0.946, "birefringence_at_589_nm": 1.336, "abbe_number": null, "onset_of_direct_absorption_at_1_per_μm_eV": 1.76, "onset_above_band_gap_eV": 0.01, "onset_of_direct_absorption_at_10_per_μm_eV": 1.79, "direct_absorption_at_589_nm_per_μm": 14, "efficiency_of_an_ideal_solar_cell_0.5_μm_thick_by_direct_absorption_percent": 27.7}, "structure": {"cell": {"a": 4.698, "b": 5.53, "c": 8.247, "beta": 97.66}, "sites": [["K", "2e", 0.1567, 0.25, 0.1084], ["Be", "2e", 0.4628, 0.25, 0.78], ["In", "2e", 0.8364, 0.25, 0.5058], ["F", "2e", 0.1368, 0.25, 0.7855], ["F", "2e", 0.6289, 0.25, 0.952], ["F", "4f", 0.4458, 0.5304, 0.3244]], "relaxed_in": "r²SCAN+rVV10", "starting_structure": "a calculated one from the Alexandria database"}, "ground_state": {"method": "r²SCAN+rVV10", "program": "dft", "energy_above_hull_meV_per_atom": 49, "magnetic_order": "none"}, "notes_on_the_results": {"notes": ["Every transition is moved up by 0.30 eV, which makes the least direct gap 1.76 eV, as in HSE06. That is also its band gap, to within 0.02 eV.", "The transition across r²SCAN+rVV10's least direct gap, at Γ, is allowed: its Kane energy 2|p|²/m is 4.97 eV, as a mean over polarisations.", "Some polarisation reaches 1 per μm at 1.76 eV, and at 5.27 eV all of them do, a spread of 3.51 eV. The first polarisation lies along b and the last along c, 90° apart.", "Up to 9 eV, the mean ε₂, smoothed by 0.1 eV, has peaks of 4.6 at 1.9 eV, 4.6 at 2.7 eV, 2.6 at 5.5 eV and 3.5 at 6.7 eV.", "Light of 589 nm lies above the direct gap, so the index there is the real part of a complex one, which we haven't tested and which can change fast with the wavelength. The mean index doesn't rise from 656 nm to 486, where it is 2.41 and 2.09, so it has no Abbe number.", "The mean indices, the absorption, its onsets and the efficiency are from n and k averaged over the three principal polarisations, whose permittivities are the eigenvalues of the complex tensor. The electronic permittivity is the mean of those eigenvalues in the static limit, and so needn't be the mean index squared. At 589 nm the three polarisations have indices of 1.68, 1.79 and 3.01, and coefficients 4πk/λ of 0.01, 0.23 and 43 per μm. The onsets that are given for single polarisations are for linear ones, which needn't be these. Where the polarisations differ much, a real film or powder can be far from their mean, depending on its grains' size and orientation.", "Sunlight (AM1.5G) offers 21.0 mA/cm² above the band gap of 1.75 eV, of which a film 500 nm thick on a mirror, with no reflection at its front, absorbs 20.8. With only the radiative loss of a perfect absorber with that gap, a film's efficiency would be 27.7%.", "The remaining notes are on the crystal's structure and ground state.", "The crystal's relaxation moved far from the starting structure.", "The crystal's strongest bonds, judged by their lengths, formed layers before its relaxation, and now form a three-dimensional network."]}, "run_times": {"this_property": ["HSE06 single point (14 atoms, 72 k-points): 18 s on 16 vCPUs (Intel Xeon).", "r²SCAN+rVV10 single point with independent-particle optics (14 atoms, 90 k-points, 45-point k-mesh for the optics, 97 bands, k·p interpolation between the k-points): 60 s on 4 vCPUs (Intel Xeon).", "r²SCAN+rVV10 single point with independent-particle optics (14 atoms, 90 k-points, 1 k-point for the optics, 19 empty bands): 35 s on 4 vCPUs (Intel Xeon).", "Together these used 11 vCPU-minutes."]}}